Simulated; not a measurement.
{"formula": "Mg3ZnTe4", "space_group": "P-43m", "property": "point defect", "of": {"defect": "interstitial H"}, "method": {"name": "HSE06 supercell at one k-point, with the atoms held where r²SCAN+rVV10 left them after a search in PBEsol, and corrected for its size", "program": "VASP 6.6.1, with our DFT code for the band gap and the permittivities, and pydefect 0.10.1 for the correction", "known_error": "Hydrogen's levels were 0.09 eV from measured ones on average in eight semiconductors."}, "notes": ["Only a few of its possible places were calculated, so a lower one may have been missed. Only the nearest neighbours are listed, so longer bonds may be left out.", "The remaining notes are on the crystal's structure and ground state.", "The gap in r²SCAN+rVV10 is typically 20 to 30% too narrow, by our tests.", "With spin–orbit coupling a gap in r²SCAN+rVV10 is usually too narrow, so it needn't be nearer the real one than the gap without."], "caution": "Some of these results are doubtful; see the notes after them.", "structure": {"cell": {"a": 6.351}, "sites": [["Mg", "3c", 0, 0.5, 0.5], ["Zn", "1a", 0, 0, 0], ["Te", "4e", 0.242, 0.242, 0.242]], "relaxed_in": "r²SCAN+rVV10", "starting_structure": "a calculated one from the Alexandria database"}, "values": {"host_band_gap_eV": 2.82, "stable_charges": [1, -1], "transition_levels": [{"charges": "+1/-1", "above_valence_band_eV": 1.4, "below_conduction_band_eV": 1.42}]}, "ground_state": {"method": "r²SCAN+rVV10", "program": "our DFT code", "energy_above_hull_meV_per_atom": 15, "magnetic_order": "none"}, "notes_on_the_results": {"notes": ["Charges from +1 to −1 were calculated, in a supercell of 48 atoms whose images lie 11.0 Å apart. There, at one k-point, VASP relaxed ten defect structures with PBEsol, and then, with r²SCAN+rVV10, the best at each charge that the defect held. A relaxation stops, often at its first step in the second functional, once it is predicted to gain under 4 meV more in the first or 8 meV in the second, and that gain is counted. One that runs out of steps may have up to 50 meV left. The size correction (after Kumagai and Oba) uses a static permittivity of 8.0.", "VASP then ran HSE06 on four of the defect's structures and on the perfect cell, with the atoms held. Those are the states that were stable in r²SCAN or might become so, and the hybrid hasn't tested any other charge. The valence-band top is the perfect cell's highest level, moved by r²SCAN's step from its k-point to the true top, and the gap of 2.8 eV is HSE06's by our DFT code. These values leave out spin–orbit coupling, which narrows the ground state's gap by 0.26 eV.", "As the Fermi level rises through the gap, the defect's charge goes from +1 to −1. (+1/−1) lies 1.40 eV above the valence-band top and 1.42 eV below the conduction-band bottom. It takes more than one electron at once (negative U), and there the charge 0 lies 0.53 eV higher.", "Counting from the valence-band top, the study from r²SCAN+rVV10's energies, in the same gap, has (+1/−1) at 1.30 eV.", "At a charge of +1, it has 1 Te at 1.69 Å. At a charge of −1, it has 3 Mg at 2.02 Å.", "HSE06 often makes so wide a gap too narrow, by a few tenths of an eV or, in the widest, by over 2 eV, so levels may lie further from one edge or both than is given, and one just inside the true gap may be missed."]}, "run_times": {"this_property": ["Our DFT code, r²SCAN single point, 2 runs (8 atoms): 4 s (32 k-points) and 30 s (256 k-points) on 4 vCPUs (Intel Xeon).", "Our DFT code, r²SCAN single point with band energies, 3 runs (8 atoms): from 7 s (32 k-points, bands at 4 k-points) to 11 s (32 k-points, bands at 19 k-points) on 4 vCPUs (Intel Xeon), summing to 25 s.", "Our DFT code, HSE06 single point (8 atoms, 32 k-points): 23 s on 16 vCPUs (Intel Xeon).", "Our DFT code, r²SCAN DFPT Γ-point phonons, permittivity and Born charges with their ground state (8 atoms, 54 k-points, 96-point k-mesh for the field's response in a reduced basis): 14 min on 4 vCPUs (Intel Xeon).", "pydefect, finite-size charge corrections, 20 runs: 2 to 3 s each on 4 vCPUs (Intel Xeon), summing to 43 s.", "Its runs, timed or not, include those on the perfect crystal, and the semilocal search for the defect's structures."]}}